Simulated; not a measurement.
{"formula": "Rb2ZrS4", "space_group": "Pbca", "property": "Bader charges", "method": {"name": "r²SCAN+rVV10, with Bader's analysis of the density", "program": "our DFT code", "known_error": "In our tests on over 100 crystals, our DFT code's and VASP's mean charges of an element differed by 0.01 e in the median, and by about 0.3 e at most, in perchlorates, where our DFT code's match a calculation with all the electrons."}, "notes": ["Sites are numbered by element in the order of the structure's list, and are given only where an element's atoms differ by 0.05 e or more.", "A Bader charge is not an oxidation state: in a salt it's usually smaller, and in an alloy it also counts how the atoms share the space.", "Our own script averages the atoms' charges, and gives any maximum of the density on a bond between two like atoms of a non-metal or metalloid to those atoms.", "The remaining notes are on the crystal's structure and ground state.", "The gap in r²SCAN+rVV10 is typically 20 to 30% too narrow, by our tests."], "values": {"mean_charges_e": {"Rb": 0.82, "Zr": 2.16, "S": -0.95}, "charges_of_unlike_sites_e": {"S1": -0.67, "S2": -0.69, "S3": -1.25, "S4": -1.2}, "mean_basin_volumes_Å3": {"Rb": 27.3, "Zr": 12.9, "S": 31.5}}, "structure": {"cell": {"a": 6.737, "b": 23.548, "c": 9.763}, "sites": [["Rb", "8c", 0.0445, 0.1983, 0.0658], ["Rb", "8c", 0.1923, 0.5348, 0.3562], ["Zr", "8c", 0.038, 0.1315, 0.6722], ["S", "8c", 0.0489, 0.159, 0.4141], ["S", "8c", 0.1295, 0.5878, 0.0416], ["S", "8c", 0.1485, 0.5676, 0.669], ["S", "8c", 0.2221, 0.7041, 0.765]], "relaxed_in": "r²SCAN+rVV10", "starting_structure": "a calculated one from the Materials Project"}, "ground_state": {"method": "r²SCAN+rVV10", "program": "our DFT code", "energy_above_hull_meV_per_atom": 0, "magnetic_order": "none"}, "run_times": {"this_property": ["Our DFT code, r²SCAN+rVV10 single point with Bader charges (56 atoms, 24 k-points): 56 s on 16 vCPUs (AMD EPYC)."]}}